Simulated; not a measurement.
{"formula": "Ca4BiNTe", "space_group": "Cmcm", "property": "refractive index and optical absorption", "method": {"name": "r²SCAN with spin–orbit coupling, by independent particles, with the shift that would give HSE06's gap without the coupling, and without excitons, local fields or phonons", "program": "dft", "known_error": "In our tests it missed 15 measured gaps of compounds of Tl, Pb or Bi by 0.4 eV on average, mostly too low, and eight refractive indices were 4% too high."}, "notes": ["Each transition is smeared by 0.1 eV, which limits how well an onset is placed.", "The remaining notes are on the crystal's structure and ground state.", "Without spin–orbit coupling, the gap in r²SCAN+rVV10 of a compound of Pb, Bi or Po can be far wider than the real one, as it is in PbTe and Bi₂Te₃.", "With spin–orbit coupling a gap in r²SCAN+rVV10 is usually too narrow, so it needn't be nearer the real one than the gap without."], "caution": "Some of these results are doubtful; see the notes after them.", "values": {"refractive_index_at_long_wavelengths": 2.75, "electronic_permittivity": 7.58, "refractive_index_at_589_nm": 3.19, "refractive_index_at_589_nm_by_polarisation": {"along a": 3.24, "along b": 3.17, "along c": 3.17}, "birefringence_at_long_wavelengths": 0.098, "birefringence_at_589_nm": 0.074, "abbe_number": null, "onset_of_direct_absorption_at_1_per_μm_eV": 1.46, "onset_above_band_gap_eV": 0.53, "onset_of_direct_absorption_at_10_per_μm_eV": 2.33, "direct_absorption_at_589_nm_per_μm": 7.0, "efficiency_of_an_ideal_solar_cell_0.5_μm_thick_by_direct_absorption_percent": 17.3}, "structure": {"cell": {"a": 6.768, "b": 15.988, "c": 6.774}, "sites": [["Ca", "4c", 0, 0.0943, 0.25], ["Ca", "4c", 0, 0.4029, 0.25], ["Ca", "8d", 0.25, 0.25, 0], ["Bi", "4c", 0, 0.8936, 0.25], ["N", "4c", 0, 0.2515, 0.25], ["Te", "4c", 0, 0.6067, 0.25]], "relaxed_in": "r²SCAN+rVV10", "starting_structure": "a calculated one from the Alexandria database"}, "ground_state": {"method": "r²SCAN+rVV10", "program": "dft", "energy_above_hull_meV_per_atom": 28, "magnetic_order": "none"}, "notes_on_the_results": {"notes": ["Every transition is moved up by 0.37 eV, which without the coupling would make the least direct gap 1.70 eV, as in HSE06. The coupling narrows r²SCAN's least direct gap by 0.28 eV, to 1.05 eV, which the shift makes 1.42 eV. It narrows r²SCAN's band gap by 0.38 eV, and the same change turns the 1.31 eV in HSE06 into 0.93 eV.", "Some polarisation reaches 1 per μm at 1.42 eV, and at 2.03 eV all of them do, a spread of 0.61 eV. By axis, it is first reached at 1.42 eV along a, 2.03 eV along b and 1.44 eV along c.", "Up to 8 eV, the mean ε₂, smoothed, has peaks of 8.7 at 3.6 eV and 9.1 at 4.7 eV.", "Light of 589 nm lies above the direct gap, so the index there is the real part of a complex one, which we haven't tested and which can change fast with the wavelength. The mean index rises by 0.1578 from 656 to 486 nm, for an Abbe number of 13.9, which doesn't count, since the crystal absorbs at or near those wavelengths.", "Sunlight (AM1.5G) offers 51.8 mA/cm² above the band gap of 0.93 eV, of which a film 500 nm thick on a mirror, with no reflection at its front, absorbs 29.9 by direct transitions. With only the radiative loss of a perfect absorber with that gap, a film's efficiency would be 17.3%. With so indirect a gap a real film also absorbs with a phonon's help, as silicon does, and could be far more efficient.", "Without the coupling, by the same functional and shift, absorption would reach 1 per μm at 1.73 eV, which is 0.42 eV above its band gap of 1.31 eV; the spread between polarisations would be 0.58 eV; at 589 nm the absorption would be 3.4 per μm and the index 3.16; a film's efficiency would be 19.4%."]}, "run_times": {"this_property": ["r²SCAN single point, 2 runs (14 atoms): 10 s (36 k-points) and 19 s (120 k-points) on 4 vCPUs (AMD EPYC).", "r²SCAN single point with band energies (14 atoms, 72 k-points, bands at 82 k-points): 17 s on 16 vCPUs (AMD EPYC).", "r²SCAN single point with band energies, 2 runs (14 atoms, 72 k-points): 21 s (bands at 7 k-points) and 26 s (bands at 16 k-points) on 4 vCPUs (AMD EPYC).", "HSE06 single point with band energies (14 atoms, 48 k-points, bands at 2 k-points): 27 s on 16 vCPUs (AMD EPYC).", "r²SCAN+SOC single point with band energies (14 atoms, 48 k-points, with a search for the band edges over many further k-points): 37 s on 16 vCPUs (AMD EPYC).", "r²SCAN+SOC single point with independent-particle optics (14 atoms, 300 k-points, 2,400-point k-mesh for the optics, 214 empty bands): 31 min on 32 vCPUs (AMD EPYC).", "r²SCAN single point with independent-particle optics (14 atoms, 300 k-points, 2,400-point k-mesh for the optics, 107 empty bands): 4.7 min on 16 vCPUs (AMD EPYC).", "r²SCAN single point with independent-particle optics (14 atoms, 120 k-points, 107 empty bands): 15 min on 4 vCPUs (AMD EPYC).", "Together these used 19 vCPU-hours."]}}